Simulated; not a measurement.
{"formula": "Rb2CrF6", "space_group": "Fm-3m", "property": "lattice thermal conductivity", "of": {"temperature_K": 600}, "method": {"name": "the phonons' Boltzmann equation with three-phonon, four-phonon and isotope scattering but none by spins, and wave-like tunnelling between branches, on forces from r²SCAN+U", "program": "The DFT code, phono3py 4.13 and FourPhonon 1.3, with our own scripts for the force constants", "known_error": "Our test against measurement left out runs that failed such a check."}, "notes": ["The crystal is taken as perfectly ordered, and any mixing of its elements on one kind of site, as in a solid solution, would usually lower the conductivity, and greatly if their masses differ widely.", "Wavevectors q are in the reciprocal axes of the conventional cell.", "The remaining notes are on the crystal's structure and ground state.", "A real form can lie above another if it is made at high pressure or temperature. DFT can also misrank two forms, as r²SCAN puts rutile above anatase, and hcp Co above bcc.", "In our tests on five chlorides and bromides, the gap in r²SCAN with a U was up to 1.5 eV too narrow. We have tested no fluoride, whose gap may be several eV too narrow.", "r²SCAN+U can choose the wrong magnetic order, or give one to a crystal that really has none."], "caution": "Some of these results are doubtful; see the notes after them.", "structure": {"cell": {"a": 8.49}, "sites": [["Rb", "8c", 0.25, 0.25, 0.25], ["Cr", "4a", 0, 0, 0], ["F", "24e", 0.2153, 0, 0]], "relaxed_in": "r²SCAN+U (U = 1 eV on Cr)", "starting_structure": "a calculated one from the Materials Project"}, "values": {"conductivity_W_per_m_K": null}, "ground_state": {"method": "r²SCAN+U", "program": "dft", "energy_above_hull_meV_per_atom": 8, "magnetic_order": "ferromagnetic", "kind_of_order_is_decided_in_this_method": false}, "notes_on_the_results": {"notes": ["Those differ slightly, which adds to the error of any difference between the runs, and can by itself fail a check.", "The conductivity isn't settled, since the fitted force constants miss the cubic forces by 35.0%, where the limit is 25%. That is a failure of the fit, which in a magnet or a metal can come of the electrons changing their state as the atoms move.", "In displacements as large as thermal motion's at 600 K the cubic forces are 32.2% of the harmonic ones, and we trust force constants of the lattice at rest only up to 30%. Its phonons' widths are on average 30.7% of their frequencies, counting none as over 100%, where we trust this perturbation theory only up to 8%. Without four-phonon scattering, whose calculated rates are unsure once they are so high, the mean width would be 8.5%. The solution itself came to 0.81 W/(m K), as a mean over directions. That and the figures below may be far off, and count as no values. In our tests, crystals that were too anharmonic mostly came out at 0.4 to 0.9 times their measured conductivities, but CuI at 4 times. The force constants were fitted to the forces in 56 randomly displaced supercells, with Born charges found by perturbation theory with PBEsol+U, on the crystal as relaxed in that, with a U of 2.8 eV on Cr.", "The forces are those of the ferromagnetic state that was calculated, at 0 K. Its spins or orbitals then have less symmetry than the crystal, so the fit averages the force constants over their domains, and misses the harmonic forces by 8.9%. Heat that the spins carry is left out, and so is their scattering of phonons. That scattering would lower the lattice's part, above all where the spins are disordered. In our test at 300 K, MnF₂, MnO and MnTe, and NiO and Fe₂O₃ with a U, came out at 0.7 to 1.4 times their measured conductivities, but Cr₂O₃ at 3.4 times.", "The heat capacity is 2.33 MJ/(m³ K). In displacements as large as classical thermal motion's, the cubic forces are 32% of the harmonic ones. The strongest bonds set that figure, which says little of a loosely held atom. Over all the modes, most of which carry little heat, the phonons' widths are on average 30.7% of their frequencies, and would be 8.5% without four-phonon scattering. Four-phonon collisions make 31% of the scattering of those that carry the heat.", "Half of the heat is carried by phonons below 40 cm⁻¹, and nine tenths below 76, in a spectrum that reaches 660 and whose widest gap runs from 431 to 582. Half is carried by free paths of over 2.4 nm, in modes that hold 2.4% of the heat capacity. Half is carried by phonons that are faster than 1.7 km/s, and half by those that live longer than 1.4 ps. These medians follow whichever modes still carry the heat, so more scattering can raise them.", "By frequency, in steps of 20 cm⁻¹ from zero, the shares of the heat are 13, 34, 35, 8, 1 and 3%, with 5% above 120. By branch, counted from the lowest at each wavevector, the first 6 carry 27, 27, 33, 1, 3 and 1%, and the other 21 together 9%.", "These are the 8 modes with the largest shares of the heat on this mesh of 1,331 wavevectors, each with its number of equivalent wavevectors, its frequency, speed and lifetime, and their joint share: branch 3 at q = (3/11, 1/11, 1/11), ×24, 34 cm⁻¹, 2.9 km/s, 3.1 ps, 4.7%; branch 3 at q = (1/11, 1/11, 1/11), ×8, 19 cm⁻¹, 3.1 km/s, 5.0 ps, 4.0%; branch 3 at q = (2/11, 2/11, 0), ×12, 30 cm⁻¹, 2.9 km/s, 3.8 ps, 3.1%; branch 3 at q = (3/11, 3/11, 1/11), ×24, 46 cm⁻¹, 2.8 km/s, 2.0 ps, 2.4%; branch 3 at q = (4/11, 2/11, 0), ×24, 45 cm⁻¹, 2.6 km/s, 2.1 ps, 2.4%; branch 3 at q = (5/11, 3/11, 1/11), ×48, 59 cm⁻¹, 2.4 km/s, 1.2 ps, 2.2%; branch 3 at q = (2/11, 0, 0), ×6, 19 cm⁻¹, 2.6 km/s, 4.8 ps, 1.9%; branch 3 at q = (4/11, 2/11, 2/11), ×24, 51 cm⁻¹, 2.8 km/s, 1.6 ps, 1.9%. The modes nearest Γ also stand for the longer waves that the mesh misses, so their shares, and those of the lowest frequencies, depend on the mesh. The four-phonon rates are sampled at random, so the lifetime and share of a mode that is scattered mostly that way can be far off.", "It would be 31% higher without four-phonon scattering, the same with one isotope of each element, and 1% lower by relaxation times, which treat every collision as resisting the flow. Tunnelling between modes gives 57% of it, or 0.46 W/(m K), which is left out of the shares of the heat above. Our own correction for the longest sound waves, which phono3py's mesh samples poorly, gives 2% of the conductivity. In grains of 100 nm, whose walls scatter every phonon, it is 0.80 W/(m K), or 99% as much. That includes 0.47 W/(m K) of tunnelling, which was calculated again with the walls' scattering added to the modes' widths. Of the heat in those grains, tunnelling aside, half is carried below 41 cm⁻¹ and nine tenths below 76, and the lowest three branches carry 86%. Tunnelling isn't calculated again for the mean values without four-phonon scattering and with one isotope of each element, but is held at 0.46 W/(m K).", "By the fitted force constants, the lowest optical mode at Γ is 77 cm⁻¹, with 100% of its kinetic energy on F; and the lowest mode of the waves that double the cell, at L, is 38 cm⁻¹, moving the atoms mostly across the wavevector, with 47% of its kinetic energy on Rb, 35% on F and 18% on Cr. Under 40 cm⁻¹ the fit can be off by tens of cm⁻¹, and can hide a weak instability. A mode can be low because its atoms are heavy, so these shares needn't show which atom is held most loosely.", "At 600 K its phonons are strongly damped. Heat then also shifts their frequencies, which is left out, and can change the value by a third or more.", "A separate calculation of its harmonic spectrum, by frozen waves, found no imaginary mode at its own wavevectors.", "The remaining notes are on the crystal's structure and ground state.", "The crystal lies 8 meV per atom above another structure of this formula, one from OQMD in space group P-3m1.", "The magnetic order is undecided, since the lowest states are too close to rank with confidence."]}, "run_times": {"this_property": ["Drawing of randomly displaced supercells: 1 s on 4 vCPUs (Intel Xeon).", "r²SCAN+U single point, 57 runs (spin-polarised): from 20 s (27 atoms, 12 k-points) to 4.0 min (45 atoms, 16 k-points) on 16 vCPUs, summing to 72 min.", "r²SCAN+U single point, 3 runs (45 atoms, 9 k-points, spin-polarised): 7.0 to 13 min each on 16 vCPUs (AMD EPYC), summing to 30 min.", "PBEsol+U single point, 4 runs (9 atoms, spin-polarised): from 6 s (3×3×3 k-mesh, light settings) to 8 s (4×4×4 k-mesh) on 4 vCPUs (AMD EPYC), summing to 27 s.", "PBEsol+U search for the lowest filling of the orbitals, 2 runs (9 atoms, 16 k-points, spin-polarised, light settings): 3 to 13 s each on 4 vCPUs (AMD EPYC).", "PBEsol+U relaxation (9 atoms, 4×4×4 k-mesh, spin-polarised, 6 steps): 13 s on 4 vCPUs (AMD EPYC).", "PBEsol+U relaxation (9 atoms, 6×6×6 k-mesh, spin-polarised, 2 steps): 8 s on 16 vCPUs (AMD EPYC).", "PBEsol+U single point with band energies, 2 runs (9 atoms, 6×6×6 k-mesh, spin-polarised): 16 s (bands at 27 k-points) and 17 s (bands at 60 k-points) on 4 vCPUs (AMD EPYC).", "PBEsol+U DFPT permittivity and Born charges with their ground state (9 atoms, 5×5×5 k-mesh, further k-points of its own for the field's response, spin-polarised): 16 s on 16 vCPUs (AMD EPYC).", "phono3py and FourPhonon, phonon Boltzmann transport with three-phonon scattering and randomly sampled four-phonon processes, after a fit of force constants to given forces (9 atoms, 1,331 three-phonon q-points): 54 s on 16 vCPUs (Intel Xeon).", "Together these used 28 vCPU-hours."]}}